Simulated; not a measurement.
{"formula": "RbSnCl3", "space_group": "Pnma", "property": "electric field gradients and quadrupole couplings", "method": {"name": "r²SCAN+rVV10", "program": "dft", "known_error": "In our tests on 74 crystals, 83 quadrupole couplings of various elements lay typically 10% from the measured ones, and within 25% four times in five, though small ones can be far off."}, "notes": ["The gradients are for atoms at rest. Vzz is the tensor's principal value of largest size. A coupling is the size of eQVzz/h, for the isotope's tabulated quadrupole moment Q (Stone, IAEA, INDC(NDS)-0833, 2021). A site's number counts its element's sites in the structure's order.", "Spin–orbit coupling is left out, which can move the gradients at and beside Sn. In our tests it moved some heavy elements' by next to nothing, and Bi's in Bi₂Se₃ by over half.", "The remaining notes are on the crystal's structure and ground state.", "The gap of a halide in r²SCAN+rVV10 is typically 25 to 35% too narrow, by our tests."], "structure": {"cell": {"a": 8.591, "b": 4.228, "c": 15.961}, "sites": [["Rb", "4c", 0.0872, 0.25, 0.1563], ["Sn", "4c", 0.3797, 0.25, 0.9302], ["Cl", "4c", 0.2082, 0.25, 0.8035], ["Cl", "4c", 0.3137, 0.25, 0.4967], ["Cl", "4c", 0.4671, 0.25, 0.15]], "relaxed_in": "r²SCAN+rVV10", "starting_structure": "a calculated one from the Alexandria database"}, "values": {"sites": {"Rb": {"Vzz_1e21_V_per_m2": 4.33, "asymmetry": 0.29, "isotope": "87Rb", "quadrupole_coupling_size_MHz": 14.0, "highest_NQR_line_MHz": 7.09}, "Sn": {"Vzz_1e21_V_per_m2": -15.8, "asymmetry": 0.26}, "Cl1": {"Vzz_1e21_V_per_m2": 11.8, "asymmetry": 0.29, "Vzz_axis": "towards a neighbouring Sn", "isotope": "35Cl", "quadrupole_coupling_size_MHz": 23.3, "highest_NQR_line_MHz": 11.8}, "Cl2": {"Vzz_1e21_V_per_m2": -5.4, "asymmetry": 0.31, "Vzz_axis": "at 86° to its shortest bond (to Sn)", "isotope": "35Cl", "quadrupole_coupling_size_MHz": 10.7, "highest_NQR_line_MHz": 5.42}, "Cl3": {"Vzz_1e21_V_per_m2": -6.0, "asymmetry": 0.58, "Vzz_axis": "at 90° to its shortest bond (to Sn)", "isotope": "35Cl", "quadrupole_coupling_size_MHz": 11.8, "highest_NQR_line_MHz": 6.25}}}, "ground_state": {"method": "r²SCAN+rVV10", "program": "dft", "energy_above_hull_meV_per_atom": 1, "magnetic_order": "none"}, "notes_on_the_results": {"notes": ["By Löwdin's projections, Cl1's p orbital along the axis of Vzz holds 1.67 electrons, and the two across it 1.93 each on average; Cl2's p orbital along the axis of Vzz holds 1.94 electrons, and the two across it 1.82 each on average; Cl3's p orbital along the axis of Vzz holds 1.93 electrons, and the two across it 1.80 each on average. These counts move charge from anions to cations, so they compare only between sites with like neighbours, and to about 0.03 electron. In our tests such counts followed large changes of a gradient, but not always those of about 10%."]}, "run_times": {"this_property": ["r²SCAN+rVV10 single point with electric field gradients (20 atoms, 72 k-points): 7 s on 16 vCPUs (AMD EPYC).", "r²SCAN+rVV10 single point (20 atoms, 72 k-points): 21 s on 16 vCPUs (Intel Xeon).", "Together these used 7.5 vCPU-minutes."]}}